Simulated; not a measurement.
{"formula": "Ag3ZnIn", "space_group": "P-1", "property": "electric field gradients and quadrupole couplings", "method": {"name": "r²SCAN", "program": "dft", "known_error": "In our tests on 74 crystals, 83 quadrupole couplings of various elements lay typically 10% from the measured ones, and within 25% four times in five, though small ones can be far off."}, "notes": ["The gradients are for atoms at rest. Vzz is the tensor's principal value of largest size. A coupling is the size of eQVzz/h, for the isotope's tabulated quadrupole moment Q (Stone, IAEA, INDC(NDS)-0833, 2021). A site's number counts its element's sites in the structure's order.", "Spin–orbit coupling is left out, which can move the gradients at and beside In. In our tests it moved some heavy elements' by next to nothing, and Bi's in Bi₂Se₃ by over half."], "caution": "Some of these results are doubtful; see the notes after them.", "values": {"sites": {"Ag1": {"Vzz_1e21_V_per_m2": -2.61, "asymmetry": 0.23}, "Ag2": {"Vzz_1e21_V_per_m2": -3.07, "asymmetry": 0.28}, "Ag3": {"Vzz_1e21_V_per_m2": -2.34, "asymmetry": 0.07}, "Zn": {"Vzz_1e21_V_per_m2": 2.79, "asymmetry": 0.33, "isotope": "67Zn", "quadrupole_coupling_size_MHz": 8.24, "highest_NQR_line_MHz": 2.42}, "In": {"Vzz_1e21_V_per_m2": -4.22, "asymmetry": 0.86, "Vzz_axis": "at 31° to its shortest bond (to Ag)", "isotope": "115In", "quadrupole_coupling_size_MHz": 78.8, "highest_NQR_line_MHz": 12.3}}}, "structure": {"cell": {"a": 5.163, "b": 5.186, "c": 7.441, "alpha": 76.32, "beta": 75.67, "gamma": 68.33}, "sites": [["Ag", "2i", 0.029, 0.2679, 0.3981], ["Ag", "2i", 0.2851, 0.2819, 0.0086], ["Ag", "2i", 0.4617, 0.2213, 0.6175], ["Zn", "2i", 0.4054, 0.7064, 0.7536], ["In", "2i", 0.1065, 0.7967, 0.1842]], "relaxed_in": "r²SCAN", "starting_structure": "a calculated one from the Alexandria database"}, "ground_state": {"method": "r²SCAN", "program": "dft", "energy_above_hull_meV_per_atom": 36, "magnetic_order": "none"}, "notes_on_the_results": {"notes": ["At In, a coarser mesh of k-points changes the gradient by 9%.", "By Löwdin's projections, In's p orbital along the axis of Vzz holds 1.02 electrons, and the two across it 0.94 each on average. These counts move charge from anions to cations, so they compare only between sites with like neighbours, and to about 0.03 electron. In our tests an imbalance of under 0.2 electron followed the gradient poorly.", "At Ag1, Ag2, Ag3 and Zn, a coarser mesh of k-points may change the gradient by up to a quarter, or by 0.04 × 10²¹ V/m² where it is small.", "Where the asymmetry is near 1, Vzz's sign and axis say little."]}, "run_times": {"this_property": ["r²SCAN single point with electric field gradients, 2 runs (10 atoms): 40 s (1,092 k-points) and 74 s (2,304 k-points) on 16 vCPUs (AMD EPYC).", "r²SCAN single point (10 atoms, 540 k-points): 32 s on 16 vCPUs (AMD EPYC).", "Together these used 39 vCPU-minutes."]}}